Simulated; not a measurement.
{"series": "interstitial H in a stack of amorphous Al₂O₃ on β-Ga₂O₃(-201), by its depth at interface 1, β-Ga₂O₃(-201) under amorphous Al₂O₃", "what_changes": "its depth, and with it the local bonds and strain, and the potential of any built-in field, which in a glass is an accident of this small cell", "about": "These values are gathered from the members' own records, and the series may have further members that aren't given here. A pair of members is compared in the methods that have both. The methods disagree on it if two put it in opposite orders, each by more than any stated margin, and it's otherwise too close to tell if one is within that margin. Signs are counted likewise. A percentage is null where the mean size is within the margin. Agreement between methods doesn't show that they're right.", "quantities": [{"quantity": "the formation energy of charge −1, in eV, with atoms exchanged with their elements and the Fermi level at the valence edge of β-Ga₂O₃", "methods_and_checks": ["Plane-wave PAW DFT, with waves that fade out about a cutoff of 510 eV and end at 561, the one k-point (¼, ¼, ¼) and 0.01 eV of Gaussian smearing. The meta-GGA r²SCAN and the screened hybrid HSE06 each relaxed all the atoms, at a fixed lattice. Each cell is a periodic stack of 200 to 350 atoms or so, and a charge's images are corrected for in a model of layered dielectrics. Each charge has the lowest form that a search found near that site with the charge kept at the defect. Where a level lies outside the stack's gap, one of its charges is only metastable, and may lie several eV over a form that gives its carrier to the bands. A layer's band edges are calculated apart, in the same functional on a k-mesh, and lined up by the potential at its inner atoms. They are the bulk material's, and lack a thin layer's confinement, though a monolayer's are those of the lone sheet. A crystal's have r²SCAN's shift from spin–orbit coupling, which nothing else has, and a glass's lie in the tails of its bands. Against 10 measured levels of dangling bonds at Si and SiC under SiO₂, HSE06 was 0.58 eV off on average (28% of the gap). That failed our check, as it did no better between like cases than predicting no change. On Si its +1/0 levels were on average 0.31 eV too low (28%), and its 0/−1 levels 0.13 eV too high (12%). On SiC those of a C adatom over a second-layer C, which may not be the measured centre, were 2.01 eV too high (62%). Against 46 measured levels of main-group defects in bulk crystals, placed in the middle of such stacks' channels, HSE06 gave a value for 43, and was 0.13 eV off on average (7% of the gap). That missed our marks, but beat predicting no change between like cases. Against 24 measured levels of transition metals placed likewise, HSE06 was 0.18 eV off on average (13% of the gap). That passed our check. Against 9 measured levels in insulators, which are less surely assigned, HSE06 gave a value for 7, and was 0.54 eV off on average (8% of the insulator's calculated gap), mostly too low. That missed our marks, but beat predicting no change between like cases. Against 36 measured valence offsets at insulators, HSE06 was 0.73 eV off on average (36% of their size), mostly too low. That missed our marks, but beat predicting no change between like cases. HSE06's isotropic hyperfine couplings were a median of 22% from 9 measured ones. That missed our marks, but beat predicting no change between like cases. On amorphous Al₂O₃ on β-Ga₂O₃(-201): The Al₂O₃ has partly ordered, following the crystal, with its O in five planes, so it is no true glass, though its band edges are taken as the glass's."], "members": [{"member": "4.6 Å into the β-Ga₂O₃ from interface 1, β-Ga₂O₃(-201) under amorphous Al₂O₃ (started beside O65)", "HSE06": 5.7, "HISS": 6.47, "r²SCAN": 4.75}, {"member": "4.6 Å into the β-Ga₂O₃ from interface 1, β-Ga₂O₃(-201) under amorphous Al₂O₃ (started beside O103)", "HSE06": 5.7, "HISS": 6.47, "r²SCAN": 4.75}, {"member": "0.3 Å into the amorphous Al₂O₃ from interface 1, β-Ga₂O₃(-201) under amorphous Al₂O₃ (started beside O264)", "HSE06": 5.49, "HISS": 6.22, "r²SCAN": 4.63}, {"member": "0.3 Å into the amorphous Al₂O₃ from interface 1, β-Ga₂O₃(-201) under amorphous Al₂O₃ (started beside O145)", "note": "In HSE06 these atoms have left their sites in the clean stack, by up to 1.8 Å: in charge +1, Al153. The energies and levels of such a charge include that rearrangement. A cell of twice the area moves HSE06's energy of charge +1 by +0.20 eV, so the values aren't converged to better than that.", "HSE06": 5.49, "HISS": 6.22, "r²SCAN": 4.63}, {"member": "0.3 Å into the amorphous Al₂O₃ from interface 1, β-Ga₂O₃(-201) under amorphous Al₂O₃ (started beside O253)", "HSE06": 5.49, "HISS": 6.22, "r²SCAN": 4.63}, {"member": "4.0 Å into the amorphous Al₂O₃ from interface 1, β-Ga₂O₃(-201) under amorphous Al₂O₃ (started beside O211)", "HSE06": 6.19, "HISS": 6.89, "r²SCAN": 5.34}, {"member": "5.3 Å into the amorphous Al₂O₃ from interface 2, β-Ga₂O₃(-201) over amorphous Al₂O₃ (started beside O270)", "note": "Its own record counts from the other face of β-Ga₂O₃, whose edge differs by -0.04 eV in HSE06.", "HSE06": 5.81, "HISS": 6.59, "r²SCAN": 4.91}], "agreement": {"margin": 0.05, "all methods": {"on_each_member's_sign": {"agree": 7, "disagree": 0}, "on_each_pair's_order": {"agree": 17, "disagree": 0, "too_close_to_tell": 4}}, "HISS against HSE06": {"on_each_member's_sign": {"agree": 7, "disagree": 0}, "on_each_pair's_order": {"agree": 17, "disagree": 0, "too_close_to_tell": 4}, "mean_difference": 0.744, "mean_absolute_difference_as_percent_of_the_mean_size": 13.1, "mean_absolute_difference_in_changes_between_members_as_percent_of_their_mean_size": 12.2}, "r²SCAN against HSE06": {"on_each_member's_sign": {"agree": 7, "disagree": 0}, "on_each_pair's_order": {"agree": 17, "disagree": 0, "too_close_to_tell": 4}, "mean_difference": -0.89, "mean_absolute_difference_as_percent_of_the_mean_size": 15.6, "mean_absolute_difference_in_changes_between_members_as_percent_of_their_mean_size": 17.6}}}, {"quantity": "the level +1/−1, in eV over the valence edge of β-Ga₂O₃", "methods_and_checks": ["Plane-wave PAW DFT, with waves that fade out about a cutoff of 510 eV and end at 561, the one k-point (¼, ¼, ¼) and 0.01 eV of Gaussian smearing. The meta-GGA r²SCAN and the screened hybrid HSE06 each relaxed all the atoms, at a fixed lattice. Each cell is a periodic stack of 200 to 350 atoms or so, and a charge's images are corrected for in a model of layered dielectrics. Each charge has the lowest form that a search found near that site with the charge kept at the defect. Where a level lies outside the stack's gap, one of its charges is only metastable, and may lie several eV over a form that gives its carrier to the bands. A layer's band edges are calculated apart, in the same functional on a k-mesh, and lined up by the potential at its inner atoms. They are the bulk material's, and lack a thin layer's confinement, though a monolayer's are those of the lone sheet. A crystal's have r²SCAN's shift from spin–orbit coupling, which nothing else has, and a glass's lie in the tails of its bands. Against 10 measured levels of dangling bonds at Si and SiC under SiO₂, HSE06 was 0.58 eV off on average (28% of the gap). That failed our check, as it did no better between like cases than predicting no change. On Si its +1/0 levels were on average 0.31 eV too low (28%), and its 0/−1 levels 0.13 eV too high (12%). On SiC those of a C adatom over a second-layer C, which may not be the measured centre, were 2.01 eV too high (62%). Against 46 measured levels of main-group defects in bulk crystals, placed in the middle of such stacks' channels, HSE06 gave a value for 43, and was 0.13 eV off on average (7% of the gap). That missed our marks, but beat predicting no change between like cases. Against 24 measured levels of transition metals placed likewise, HSE06 was 0.18 eV off on average (13% of the gap). That passed our check. Against 9 measured levels in insulators, which are less surely assigned, HSE06 gave a value for 7, and was 0.54 eV off on average (8% of the insulator's calculated gap), mostly too low. That missed our marks, but beat predicting no change between like cases. Against 36 measured valence offsets at insulators, HSE06 was 0.73 eV off on average (36% of their size), mostly too low. That missed our marks, but beat predicting no change between like cases. HSE06's isotropic hyperfine couplings were a median of 22% from 9 measured ones. That missed our marks, but beat predicting no change between like cases. On amorphous Al₂O₃ on β-Ga₂O₃(-201): The Al₂O₃ has partly ordered, following the crystal, with its O in five planes, so it is no true glass, though its band edges are taken as the glass's."], "members": [{"member": "in charge +1, 4.3 Å into the β-Ga₂O₃ from interface 1, β-Ga₂O₃(-201) under amorphous Al₂O₃; in charge −1, 4.6 Å into the β-Ga₂O₃ from interface 1, β-Ga₂O₃(-201) under amorphous Al₂O₃ (started beside O65)", "HSE06": 4.37, "HISS": 5.1, "TASK": 3.78, "r²SCAN": 3.43}, {"member": "in charge +1, 4.3 Å into the β-Ga₂O₃ from interface 1, β-Ga₂O₃(-201) under amorphous Al₂O₃; in charge −1, 4.6 Å into the β-Ga₂O₃ from interface 1, β-Ga₂O₃(-201) under amorphous Al₂O₃ (started beside O103)", "HSE06": 4.36, "HISS": 5.1, "TASK": 3.77, "r²SCAN": 3.43}, {"member": "in charge +1, 0.4 Å into the β-Ga₂O₃ from interface 1, β-Ga₂O₃(-201) under amorphous Al₂O₃; in charge −1, 0.3 Å into the amorphous Al₂O₃ from interface 1, β-Ga₂O₃(-201) under amorphous Al₂O₃ (started beside O145)", "note": "In HSE06 these atoms have left their sites in the clean stack, by up to 1.8 Å: in charge +1, Al153. The energies and levels of such a charge include that rearrangement. A cell of twice the area moves HSE06's energy of charge +1 by +0.20 eV, so the values aren't converged to better than that.", "HSE06": 4.3, "HISS": 5.0, "TASK": 3.82, "r²SCAN": 3.38}, {"member": "in charge +1, 0.3 Å into the amorphous Al₂O₃ from interface 1, β-Ga₂O₃(-201) under amorphous Al₂O₃; in charge −1, 0.3 Å into the amorphous Al₂O₃ from interface 1, β-Ga₂O₃(-201) under amorphous Al₂O₃ (started beside O264)", "HSE06": 4.34, "HISS": 5.08, "TASK": 3.68, "r²SCAN": 3.43}, {"member": "in charge +1, 2.9 Å into the amorphous Al₂O₃ from interface 1, β-Ga₂O₃(-201) under amorphous Al₂O₃; in charge −1, 0.3 Å into the amorphous Al₂O₃ from interface 1, β-Ga₂O₃(-201) under amorphous Al₂O₃ (started beside O253)", "HSE06": 4.46, "HISS": 5.19, "TASK": 3.88, "r²SCAN": 3.56}, {"member": "in charge +1, 5.0 Å into the amorphous Al₂O₃ from interface 2, β-Ga₂O₃(-201) over amorphous Al₂O₃; in charge −1, 4.0 Å into the amorphous Al₂O₃ from interface 1, β-Ga₂O₃(-201) under amorphous Al₂O₃ (started beside O211)", "HSE06": 5.09, "HISS": 5.8, "TASK": 4.7, "r²SCAN": 4.2}, {"member": "in charge +1, 5.0 Å into the amorphous Al₂O₃ from interface 2, β-Ga₂O₃(-201) over amorphous Al₂O₃; in charge −1, 5.3 Å into the amorphous Al₂O₃ from interface 2, β-Ga₂O₃(-201) over amorphous Al₂O₃ (started beside O270)", "note": "Its own record counts from the other face of β-Ga₂O₃, whose edge differs by -0.04 eV in HSE06.", "HSE06": 4.9, "HISS": 5.65, "TASK": 4.29, "r²SCAN": 3.98}], "agreement": {"margin": 0.05, "HISS against HSE06": {"on_each_member's_sign": {"agree": 7, "disagree": 0}, "on_each_pair's_order": {"agree": 17, "disagree": 0, "too_close_to_tell": 4}, "mean_difference": 0.729, "mean_absolute_difference_as_percent_of_the_mean_size": 16.0, "mean_absolute_difference_in_changes_between_members_as_percent_of_their_mean_size": 6.1}, "TASK against HSE06": {"on_each_member's_sign": {"agree": 7, "disagree": 0}, "on_each_pair's_order": {"agree": 15, "disagree": 0, "too_close_to_tell": 6}, "mean_difference": -0.557, "mean_absolute_difference_as_percent_of_the_mean_size": 12.3, "mean_absolute_difference_in_changes_between_members_as_percent_of_their_mean_size": 30.1}, "r²SCAN against HSE06": {"on_each_member's_sign": {"agree": 7, "disagree": 0}, "on_each_pair's_order": {"agree": 15, "disagree": 0, "too_close_to_tell": 6}, "mean_difference": -0.916, "mean_absolute_difference_as_percent_of_the_mean_size": 20.1, "mean_absolute_difference_in_changes_between_members_as_percent_of_their_mean_size": 6.1}}}, {"quantity": "the formation energy of charge +1, in eV, with atoms exchanged with their elements and the Fermi level at the valence edge of β-Ga₂O₃", "methods_and_checks": ["Plane-wave PAW DFT, with waves that fade out about a cutoff of 510 eV and end at 561, the one k-point (¼, ¼, ¼) and 0.01 eV of Gaussian smearing. The meta-GGA r²SCAN and the screened hybrid HSE06 each relaxed all the atoms, at a fixed lattice. Each cell is a periodic stack of 200 to 350 atoms or so, and a charge's images are corrected for in a model of layered dielectrics. Each charge has the lowest form that a search found near that site with the charge kept at the defect. Where a level lies outside the stack's gap, one of its charges is only metastable, and may lie several eV over a form that gives its carrier to the bands. A layer's band edges are calculated apart, in the same functional on a k-mesh, and lined up by the potential at its inner atoms. They are the bulk material's, and lack a thin layer's confinement, though a monolayer's are those of the lone sheet. A crystal's have r²SCAN's shift from spin–orbit coupling, which nothing else has, and a glass's lie in the tails of its bands. Against 10 measured levels of dangling bonds at Si and SiC under SiO₂, HSE06 was 0.58 eV off on average (28% of the gap). That failed our check, as it did no better between like cases than predicting no change. On Si its +1/0 levels were on average 0.31 eV too low (28%), and its 0/−1 levels 0.13 eV too high (12%). On SiC those of a C adatom over a second-layer C, which may not be the measured centre, were 2.01 eV too high (62%). Against 46 measured levels of main-group defects in bulk crystals, placed in the middle of such stacks' channels, HSE06 gave a value for 43, and was 0.13 eV off on average (7% of the gap). That missed our marks, but beat predicting no change between like cases. Against 24 measured levels of transition metals placed likewise, HSE06 was 0.18 eV off on average (13% of the gap). That passed our check. Against 9 measured levels in insulators, which are less surely assigned, HSE06 gave a value for 7, and was 0.54 eV off on average (8% of the insulator's calculated gap), mostly too low. That missed our marks, but beat predicting no change between like cases. Against 36 measured valence offsets at insulators, HSE06 was 0.73 eV off on average (36% of their size), mostly too low. That missed our marks, but beat predicting no change between like cases. HSE06's isotropic hyperfine couplings were a median of 22% from 9 measured ones. That missed our marks, but beat predicting no change between like cases. On amorphous Al₂O₃ on β-Ga₂O₃(-201): The Al₂O₃ has partly ordered, following the crystal, with its O in five planes, so it is no true glass, though its band edges are taken as the glass's."], "members": [{"member": "4.3 Å into the β-Ga₂O₃ from interface 1, β-Ga₂O₃(-201) under amorphous Al₂O₃ (started beside O65)", "HSE06": -3.04, "HISS": -3.74, "r²SCAN": -2.12}, {"member": "4.3 Å into the β-Ga₂O₃ from interface 1, β-Ga₂O₃(-201) under amorphous Al₂O₃ (started beside O103)", "HSE06": -3.02, "HISS": -3.73, "r²SCAN": -2.1}, {"member": "0.4 Å into the β-Ga₂O₃ from interface 1, β-Ga₂O₃(-201) under amorphous Al₂O₃ (started beside O145)", "note": "In HSE06 these atoms have left their sites in the clean stack, by up to 1.8 Å: in charge +1, Al153. The energies and levels of such a charge include that rearrangement. A cell of twice the area moves HSE06's energy of charge +1 by +0.20 eV, so the values aren't converged to better than that.", "HSE06": -3.11, "HISS": -3.78, "r²SCAN": -2.13}, {"member": "0.3 Å into the amorphous Al₂O₃ from interface 1, β-Ga₂O₃(-201) under amorphous Al₂O₃ (started beside O264)", "HSE06": -3.18, "HISS": -3.94, "r²SCAN": -2.23}, {"member": "2.9 Å into the amorphous Al₂O₃ from interface 1, β-Ga₂O₃(-201) under amorphous Al₂O₃ (started beside O253)", "HSE06": -3.43, "HISS": -4.16, "r²SCAN": -2.48}, {"member": "5.0 Å into the amorphous Al₂O₃ from interface 2, β-Ga₂O₃(-201) over amorphous Al₂O₃ (started beside O211)", "HSE06": -3.99, "HISS": -4.71, "r²SCAN": -3.05}, {"member": "5.0 Å into the amorphous Al₂O₃ from interface 2, β-Ga₂O₃(-201) over amorphous Al₂O₃ (started beside O270)", "note": "Its own record counts from the other face of β-Ga₂O₃, whose edge differs by -0.04 eV in HSE06.", "HSE06": -3.98, "HISS": -4.7, "r²SCAN": -3.05}], "agreement": {"margin": 0.05, "all methods": {"on_each_member's_sign": {"agree": 7, "disagree": 0}, "on_each_pair's_order": {"agree": 17, "disagree": 0, "too_close_to_tell": 4}}, "HISS against HSE06": {"on_each_member's_sign": {"agree": 7, "disagree": 0}, "on_each_pair's_order": {"agree": 17, "disagree": 0, "too_close_to_tell": 4}, "mean_difference": -0.716, "mean_absolute_difference_as_percent_of_the_mean_size": 21.1, "mean_absolute_difference_in_changes_between_members_as_percent_of_their_mean_size": 6.7}, "r²SCAN against HSE06": {"on_each_member's_sign": {"agree": 7, "disagree": 0}, "on_each_pair's_order": {"agree": 17, "disagree": 0, "too_close_to_tell": 4}, "mean_difference": 0.941, "mean_absolute_difference_as_percent_of_the_mean_size": 27.7, "mean_absolute_difference_in_changes_between_members_as_percent_of_their_mean_size": 5.1}}}, {"quantity": "the level +1/0, in eV over the valence edge of β-Ga₂O₃", "methods_and_checks": ["Plane-wave PAW DFT, with waves that fade out about a cutoff of 510 eV and end at 561, the one k-point (¼, ¼, ¼) and 0.01 eV of Gaussian smearing. The meta-GGA r²SCAN and the screened hybrid HSE06 each relaxed all the atoms, at a fixed lattice. Each cell is a periodic stack of 200 to 350 atoms or so, and a charge's images are corrected for in a model of layered dielectrics. Each charge has the lowest form that a search found near that site with the charge kept at the defect. Where a level lies outside the stack's gap, one of its charges is only metastable, and may lie several eV over a form that gives its carrier to the bands. A layer's band edges are calculated apart, in the same functional on a k-mesh, and lined up by the potential at its inner atoms. They are the bulk material's, and lack a thin layer's confinement, though a monolayer's are those of the lone sheet. A crystal's have r²SCAN's shift from spin–orbit coupling, which nothing else has, and a glass's lie in the tails of its bands. Against 10 measured levels of dangling bonds at Si and SiC under SiO₂, HSE06 was 0.58 eV off on average (28% of the gap). That failed our check, as it did no better between like cases than predicting no change. On Si its +1/0 levels were on average 0.31 eV too low (28%), and its 0/−1 levels 0.13 eV too high (12%). On SiC those of a C adatom over a second-layer C, which may not be the measured centre, were 2.01 eV too high (62%). Against 46 measured levels of main-group defects in bulk crystals, placed in the middle of such stacks' channels, HSE06 gave a value for 43, and was 0.13 eV off on average (7% of the gap). That missed our marks, but beat predicting no change between like cases. Against 24 measured levels of transition metals placed likewise, HSE06 was 0.18 eV off on average (13% of the gap). That passed our check. Against 9 measured levels in insulators, which are less surely assigned, HSE06 gave a value for 7, and was 0.54 eV off on average (8% of the insulator's calculated gap), mostly too low. That missed our marks, but beat predicting no change between like cases. Against 36 measured valence offsets at insulators, HSE06 was 0.73 eV off on average (36% of their size), mostly too low. That missed our marks, but beat predicting no change between like cases. HSE06's isotropic hyperfine couplings were a median of 22% from 9 measured ones. That missed our marks, but beat predicting no change between like cases. On amorphous Al₂O₃ on β-Ga₂O₃(-201): The Al₂O₃ has partly ordered, following the crystal, with its O in five planes, so it is no true glass, though its band edges are taken as the glass's."], "members": [{"member": "in charge +1, 0.4 Å into the β-Ga₂O₃ from interface 1, β-Ga₂O₃(-201) under amorphous Al₂O₃; in charge 0, 0.2 Å into the β-Ga₂O₃ from interface 1, β-Ga₂O₃(-201) under amorphous Al₂O₃ (started beside O145)", "note": "In HSE06 these two charges are never the lowest together. In HSE06 these atoms have left their sites in the clean stack, by up to 1.8 Å: in charge +1, Al153. The energies and levels of such a charge include that rearrangement. A cell of twice the area moves HSE06's energy of charge +1 by +0.20 eV, so the values aren't converged to better than that.", "HSE06": 5.83, "HISS": 6.62, "TASK": 5.6, "r²SCAN": 4.76}, {"member": "in charge +1, 0.3 Å into the amorphous Al₂O₃ from interface 1, β-Ga₂O₃(-201) under amorphous Al₂O₃; in charge 0, 0.2 Å into the β-Ga₂O₃ from interface 1, β-Ga₂O₃(-201) under amorphous Al₂O₃ (started beside O264)", "note": "In HSE06 these two charges are never the lowest together.", "HSE06": 5.9, "HISS": 6.78, "TASK": 5.31, "r²SCAN": 4.87}, {"member": "in charge +1, 2.9 Å into the amorphous Al₂O₃ from interface 1, β-Ga₂O₃(-201) under amorphous Al₂O₃; in charge 0, 0.2 Å into the β-Ga₂O₃ from interface 1, β-Ga₂O₃(-201) under amorphous Al₂O₃ (started beside O253)", "note": "In HSE06 these two charges are never the lowest together.", "HSE06": 6.15, "HISS": 7.0, "TASK": 5.71, "r²SCAN": 5.12}, {"member": "in charge +1, 5.0 Å into the amorphous Al₂O₃ from interface 2, β-Ga₂O₃(-201) over amorphous Al₂O₃; in charge 0, 4.7 Å into the amorphous Al₂O₃ from interface 1, β-Ga₂O₃(-201) under amorphous Al₂O₃ (started beside O211)", "note": "In HSE06 these two charges are never the lowest together.", "HSE06": 6.78, "HISS": 7.52, "TASK": 6.43, "r²SCAN": 5.73}, {"member": "in charge +1, 5.0 Å into the amorphous Al₂O₃ from interface 2, β-Ga₂O₃(-201) over amorphous Al₂O₃; in charge 0, 4.2 Å into the amorphous Al₂O₃ from interface 2, β-Ga₂O₃(-201) over amorphous Al₂O₃ (started beside O270)", "note": "In HSE06 these two charges are never the lowest together. Its own record counts from the other face of β-Ga₂O₃, whose edge differs by -0.04 eV in HSE06.", "HSE06": 6.43, "HISS": 7.18, "TASK": 6.0, "r²SCAN": 5.36}], "agreement": {"margin": 0.05, "HISS against HSE06": {"on_each_member's_sign": {"agree": 5, "disagree": 0}, "on_each_pair's_order": {"agree": 10, "disagree": 0}, "mean_difference": 0.802, "mean_absolute_difference_as_percent_of_the_mean_size": 12.9, "mean_absolute_difference_in_changes_between_members_as_percent_of_their_mean_size": 15.6}, "TASK against HSE06": {"on_each_member's_sign": {"agree": 5, "disagree": 0}, "on_each_pair's_order": {"agree": 9, "disagree": 1}, "mean_difference": -0.408, "mean_absolute_difference_as_percent_of_the_mean_size": 6.6, "mean_absolute_difference_in_changes_between_members_as_percent_of_their_mean_size": 33.3}, "r²SCAN against HSE06": {"on_each_member's_sign": {"agree": 5, "disagree": 0}, "on_each_pair's_order": {"agree": 10, "disagree": 0}, "mean_difference": -1.05, "mean_absolute_difference_as_percent_of_the_mean_size": 16.9, "mean_absolute_difference_in_changes_between_members_as_percent_of_their_mean_size": 4.9}}}, {"quantity": "the formation energy of charge 0, in eV, with atoms exchanged with their elements", "methods_and_checks": ["Plane-wave PAW DFT, with waves that fade out about a cutoff of 510 eV and end at 561, the one k-point (¼, ¼, ¼) and 0.01 eV of Gaussian smearing. The meta-GGA r²SCAN and the screened hybrid HSE06 each relaxed all the atoms, at a fixed lattice. Each cell is a periodic stack of 200 to 350 atoms or so, and a charge's images are corrected for in a model of layered dielectrics. Each charge has the lowest form that a search found near that site with the charge kept at the defect. Where a level lies outside the stack's gap, one of its charges is only metastable, and may lie several eV over a form that gives its carrier to the bands. A layer's band edges are calculated apart, in the same functional on a k-mesh, and lined up by the potential at its inner atoms. They are the bulk material's, and lack a thin layer's confinement, though a monolayer's are those of the lone sheet. A crystal's have r²SCAN's shift from spin–orbit coupling, which nothing else has, and a glass's lie in the tails of its bands. Against 10 measured levels of dangling bonds at Si and SiC under SiO₂, HSE06 was 0.58 eV off on average (28% of the gap). That failed our check, as it did no better between like cases than predicting no change. On Si its +1/0 levels were on average 0.31 eV too low (28%), and its 0/−1 levels 0.13 eV too high (12%). On SiC those of a C adatom over a second-layer C, which may not be the measured centre, were 2.01 eV too high (62%). Against 46 measured levels of main-group defects in bulk crystals, placed in the middle of such stacks' channels, HSE06 gave a value for 43, and was 0.13 eV off on average (7% of the gap). That missed our marks, but beat predicting no change between like cases. Against 24 measured levels of transition metals placed likewise, HSE06 was 0.18 eV off on average (13% of the gap). That passed our check. Against 9 measured levels in insulators, which are less surely assigned, HSE06 gave a value for 7, and was 0.54 eV off on average (8% of the insulator's calculated gap), mostly too low. That missed our marks, but beat predicting no change between like cases. Against 36 measured valence offsets at insulators, HSE06 was 0.73 eV off on average (36% of their size), mostly too low. That missed our marks, but beat predicting no change between like cases. HSE06's isotropic hyperfine couplings were a median of 22% from 9 measured ones. That missed our marks, but beat predicting no change between like cases. On amorphous Al₂O₃ on β-Ga₂O₃(-201): The Al₂O₃ has partly ordered, following the crystal, with its O in five planes, so it is no true glass, though its band edges are taken as the glass's."], "members": [{"member": "0.2 Å into the β-Ga₂O₃ from interface 1, β-Ga₂O₃(-201) under amorphous Al₂O₃ (started beside O264)", "HSE06": 2.72, "HISS": 2.84, "r²SCAN": 2.63}, {"member": "0.2 Å into the β-Ga₂O₃ from interface 1, β-Ga₂O₃(-201) under amorphous Al₂O₃ (started beside O145)", "note": "In HSE06 these atoms have left their sites in the clean stack, by up to 1.8 Å: in charge +1, Al153. The energies and levels of such a charge include that rearrangement. A cell of twice the area moves HSE06's energy of charge +1 by +0.20 eV, so the values aren't converged to better than that.", "HSE06": 2.72, "HISS": 2.84, "r²SCAN": 2.63}, {"member": "0.2 Å into the β-Ga₂O₃ from interface 1, β-Ga₂O₃(-201) under amorphous Al₂O₃ (started beside O253)", "HSE06": 2.72, "HISS": 2.84, "r²SCAN": 2.63}, {"member": "4.7 Å into the amorphous Al₂O₃ from interface 1, β-Ga₂O₃(-201) under amorphous Al₂O₃ (started beside O211)", "HSE06": 2.79, "HISS": 2.82, "r²SCAN": 2.68}, {"member": "4.2 Å into the amorphous Al₂O₃ from interface 2, β-Ga₂O₃(-201) over amorphous Al₂O₃ (started beside O270)", "note": "Its own record counts from the other face of β-Ga₂O₃, whose edge differs by -0.04 eV in HSE06.", "HSE06": 2.45, "HISS": 2.48, "r²SCAN": 2.3}], "agreement": {"margin": 0.05, "all methods": {"on_each_member's_sign": {"agree": 5, "disagree": 0}, "on_each_pair's_order": {"agree": 4, "disagree": 0, "too_close_to_tell": 6}}, "HISS against HSE06": {"on_each_member's_sign": {"agree": 5, "disagree": 0}, "on_each_pair's_order": {"agree": 4, "disagree": 0, "too_close_to_tell": 6}, "mean_difference": 0.084, "mean_absolute_difference_as_percent_of_the_mean_size": 3.1, "mean_absolute_difference_in_changes_between_members_as_percent_of_their_mean_size": 39.7}, "r²SCAN against HSE06": {"on_each_member's_sign": {"agree": 5, "disagree": 0}, "on_each_pair's_order": {"agree": 4, "disagree": 0, "too_close_to_tell": 6}, "mean_difference": -0.106, "mean_absolute_difference_as_percent_of_the_mean_size": 4.0, "mean_absolute_difference_in_changes_between_members_as_percent_of_their_mean_size": 20.6}}}, {"quantity": "the level 0/−1, in eV over the valence edge of β-Ga₂O₃", "methods_and_checks": ["Plane-wave PAW DFT, with waves that fade out about a cutoff of 510 eV and end at 561, the one k-point (¼, ¼, ¼) and 0.01 eV of Gaussian smearing. The meta-GGA r²SCAN and the screened hybrid HSE06 each relaxed all the atoms, at a fixed lattice. Each cell is a periodic stack of 200 to 350 atoms or so, and a charge's images are corrected for in a model of layered dielectrics. Each charge has the lowest form that a search found near that site with the charge kept at the defect. Where a level lies outside the stack's gap, one of its charges is only metastable, and may lie several eV over a form that gives its carrier to the bands. A layer's band edges are calculated apart, in the same functional on a k-mesh, and lined up by the potential at its inner atoms. They are the bulk material's, and lack a thin layer's confinement, though a monolayer's are those of the lone sheet. A crystal's have r²SCAN's shift from spin–orbit coupling, which nothing else has, and a glass's lie in the tails of its bands. Against 10 measured levels of dangling bonds at Si and SiC under SiO₂, HSE06 was 0.58 eV off on average (28% of the gap). That failed our check, as it did no better between like cases than predicting no change. On Si its +1/0 levels were on average 0.31 eV too low (28%), and its 0/−1 levels 0.13 eV too high (12%). On SiC those of a C adatom over a second-layer C, which may not be the measured centre, were 2.01 eV too high (62%). Against 46 measured levels of main-group defects in bulk crystals, placed in the middle of such stacks' channels, HSE06 gave a value for 43, and was 0.13 eV off on average (7% of the gap). That missed our marks, but beat predicting no change between like cases. Against 24 measured levels of transition metals placed likewise, HSE06 was 0.18 eV off on average (13% of the gap). That passed our check. Against 9 measured levels in insulators, which are less surely assigned, HSE06 gave a value for 7, and was 0.54 eV off on average (8% of the insulator's calculated gap), mostly too low. That missed our marks, but beat predicting no change between like cases. Against 36 measured valence offsets at insulators, HSE06 was 0.73 eV off on average (36% of their size), mostly too low. That missed our marks, but beat predicting no change between like cases. HSE06's isotropic hyperfine couplings were a median of 22% from 9 measured ones. That missed our marks, but beat predicting no change between like cases. On amorphous Al₂O₃ on β-Ga₂O₃(-201): The Al₂O₃ has partly ordered, following the crystal, with its O in five planes, so it is no true glass, though its band edges are taken as the glass's."], "members": [{"member": "in charge 0, 0.2 Å into the β-Ga₂O₃ from interface 1, β-Ga₂O₃(-201) under amorphous Al₂O₃; in charge −1, 0.3 Å into the amorphous Al₂O₃ from interface 1, β-Ga₂O₃(-201) under amorphous Al₂O₃ (started beside O264)", "note": "In HSE06 these two charges are never the lowest together.", "HSE06": 2.77, "HISS": 3.38, "TASK": 2.04, "r²SCAN": 1.99}, {"member": "in charge 0, 0.2 Å into the β-Ga₂O₃ from interface 1, β-Ga₂O₃(-201) under amorphous Al₂O₃; in charge −1, 0.3 Å into the amorphous Al₂O₃ from interface 1, β-Ga₂O₃(-201) under amorphous Al₂O₃ (started beside O145)", "note": "In HSE06 these two charges are never the lowest together. In HSE06 these atoms have left their sites in the clean stack, by up to 1.8 Å: in charge +1, Al153. The energies and levels of such a charge include that rearrangement. A cell of twice the area moves HSE06's energy of charge +1 by +0.20 eV, so the values aren't converged to better than that.", "HSE06": 2.77, "HISS": 3.38, "TASK": 2.04, "r²SCAN": 1.99}, {"member": "in charge 0, 0.2 Å into the β-Ga₂O₃ from interface 1, β-Ga₂O₃(-201) under amorphous Al₂O₃; in charge −1, 0.3 Å into the amorphous Al₂O₃ from interface 1, β-Ga₂O₃(-201) under amorphous Al₂O₃ (started beside O253)", "note": "In HSE06 these two charges are never the lowest together.", "HSE06": 2.77, "HISS": 3.38, "TASK": 2.04, "r²SCAN": 1.99}, {"member": "in charge 0, 4.7 Å into the amorphous Al₂O₃ from interface 1, β-Ga₂O₃(-201) under amorphous Al₂O₃; in charge −1, 4.0 Å into the amorphous Al₂O₃ from interface 1, β-Ga₂O₃(-201) under amorphous Al₂O₃ (started beside O211)", "note": "In HSE06 these two charges are never the lowest together.", "HSE06": 3.4, "HISS": 4.07, "TASK": 2.96, "r²SCAN": 2.66}, {"member": "in charge 0, 4.2 Å into the amorphous Al₂O₃ from interface 2, β-Ga₂O₃(-201) over amorphous Al₂O₃; in charge −1, 5.3 Å into the amorphous Al₂O₃ from interface 2, β-Ga₂O₃(-201) over amorphous Al₂O₃ (started beside O270)", "note": "In HSE06 these two charges are never the lowest together. Its own record counts from the other face of β-Ga₂O₃, whose edge differs by -0.04 eV in HSE06.", "HSE06": 3.36, "HISS": 4.11, "TASK": 2.58, "r²SCAN": 2.61}], "agreement": {"margin": 0.05, "HISS against HSE06": {"on_each_member's_sign": {"agree": 5, "disagree": 0}, "on_each_pair's_order": {"agree": 6, "disagree": 0, "too_close_to_tell": 4}, "mean_difference": 0.65, "mean_absolute_difference_as_percent_of_the_mean_size": 21.6, "mean_absolute_difference_in_changes_between_members_as_percent_of_their_mean_size": 18.4}, "TASK against HSE06": {"on_each_member's_sign": {"agree": 5, "disagree": 0}, "on_each_pair's_order": {"agree": 6, "disagree": 0, "too_close_to_tell": 4}, "mean_difference": -0.682, "mean_absolute_difference_as_percent_of_the_mean_size": 22.6, "mean_absolute_difference_in_changes_between_members_as_percent_of_their_mean_size": 36.8}, "r²SCAN against HSE06": {"on_each_member's_sign": {"agree": 5, "disagree": 0}, "on_each_pair's_order": {"agree": 6, "disagree": 0, "too_close_to_tell": 4}, "mean_difference": -0.766, "mean_absolute_difference_as_percent_of_the_mean_size": 25.4, "mean_absolute_difference_in_changes_between_members_as_percent_of_their_mean_size": 5.9}}}]}